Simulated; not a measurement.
{"material": "amorphous SiO₂/largely crystalline HfO₂ with an oxide layer of 50% Dy and 50% Sm", "family": "dipole layers between amorphous silica and largely crystalline hafnia", "design": {"dopant": "Dy", "codopant": "Sm", "share": 50}, "added_cations_1e14_per_cm2": {"Dy": 3.63, "Sm": 3.63}, "method": "Learned potentials made this structure. NEP89 quenched the two films, and PET-MAD relaxed them, and then, with every mass set to 25 u, melted the middle of the stack at 5000 K, held it at 3200 K for 4.5 ps, cooled it to 1400 K in 9 ps and then to 100 K, and relaxed it. r²SCAN in our DFT code at 500 eV (PAW, Γ point, dipole correction) then relaxed it for up to 12 steps, towards 0.12 eV/Å. Atoms tagged 0 stayed where the potentials put them, and those tagged 2 moved as one body. The undoped stacks' and crystalline oxides' values were calculated beforehand in our DFT code, with the same PAW files. A threshold shift is the vacuum step of a blank, which is the same stack with a layer of HfO₂, less this stack's. The learned potential is poor for open 4f shells, so it melted Y in place of Dy, and only the DFT relaxation tells the two apart. There Dy is trivalent, with its 4f electrons held in the core, so their levels are left out of the gap. The learned potential is poor for open 4f shells, so it melted Y in place of Sm, and only the DFT relaxation tells the two apart. There Sm is trivalent, with its 4f electrons held in the core, so their levels are left out of the gap.", "check_against_measurements": "This method missed its check: for six elements, differences between mean shifts were 0.32 V off, where 0.25 was allowed and predicting no change gives 0.44. That supports a large change's direction, and not its size. The other quantities are unchecked. Measured with Dy alone, in other stacks: about −0.25 V from a 1 nm cap, of which an unknown share reached the interface (Van Elshocht et al., Journal of Vacuum Science and Technology B 27, 209, 2009). No measured shift was compared for Sm.", "limits": "There is no silicon channel, gate metal or fixed charge, and the layer was put at the interface by hand. The potentials have no explicit long-range electrostatics. PET-MAD's energies favour large dipoles more than r²SCAN's do, so it probably exaggerates differences between layers. The slab's free faces can set its gap. The melt's height is fixed by an assumed volume for each oxide, which the added thickness mostly repeats.", "note": "This is one small glass. Its step scatters from glass to glass by 0.6 to 1.2 V, depending on the layer, so only the mean of many is a prediction. A state's shares are as our DFT code divides it among the atoms, and another division would give other shares.", "caution": "Some of these results are doubtful; see the notes after them.", "zero_of_the_shifts": "The blank only adds HfO₂ to HfO₂, which should shift nothing, yet its vacuum step lies 0.26 ± 0.05 V from that of the stack with no layer, for an unknown cause. So the zero of these shifts is unsure by about that much, and those from the blank were mostly more negative than the measured ones.", "threshold_shift_of_all_cells_V": {"mean": -0.524, "standard_error": 0.077, "cells": 128, "mean_from_the_stack_with_no_layer": -0.259}, "r2SCAN": {"vacuum_step_hafnia_less_silica_eV": -0.821, "slab_gap_eV": 4.072, "highest_filled_state_shares": {"O": 0.95, "Si": 0.0, "Hf": 0.02, "Dy": 0.02, "Sm": 0.01}, "lowest_empty_state_shares": {"O": 0.63, "Si": 0.05, "Hf": 0.17, "Dy": 0.05, "Sm": 0.1}, "threshold_shift_V": -0.641, "largest_force_left_eV_per_angstrom": 0.116, "dopants": {"Dy": {"effective_coordination_number": 4.92, "oxygen_bond_angstrom": 2.222, "share_of_its_oxygens_on_Si": 0.44, "share_of_its_oxygens_on_Hf": 0.56}, "Sm": {"effective_coordination_number": 5.46, "oxygen_bond_angstrom": 2.32, "share_of_its_oxygens_on_Si": 0.06, "share_of_its_oxygens_on_Hf": 0.83}}, "Si_O_Si_bridges": 46, "oxygens_on_one_Si": 5, "O_O_bonds": 0}, "structure_from_the_learned_potentials": {"cell_angstrom": [10.5, 10.5, 29.0], "elements": "O Si O O O O O O O O O O O Si Si Si O O Si Si O O O O Si Si O Si Si O Si O Si O O O O Si O Si Si O O O Si O O O O O Si O O O O O O O Si O Si O Si O O Si Si Si Si O O O Hf O O Hf Hf O O O O O O O O O O O O Hf O O O Hf O Hf O O O O O O Hf O Hf O O Hf Hf Hf O O Hf O O O Hf Hf O O O O Hf O Hf Hf O Hf O Hf O Hf O O Hf Hf O O O Hf O O O Hf Dy O Sm O Dy Dy Sm O Sm O O Dy O O O O Sm O O O", "tags": "01100111000100001100110111110001100100111000001010010110000111100011001111121122222111212221111211212221112211212222112211212122112221122211121211111111111111111111", "positions_angstrom": [[9.02, 7.674, 5.922], [8.637, 5.604, 12.893], [2.999, 6.772, 10.757], [6.569, 7.898, 8.532], [5.704, 0.952, 7.574], [2.081, 0.531, 12.689], [8.696, 6.16, 14.403], [2.331, 1.972, 9.313], [7.184, 9.766, 5.985], [5.627, 4.313, 5.356], [6.888, 3.154, 7.241], [3.331, 3.103, 11.443], [9.786, 10.264, 5.882], [10.114, 6.482, 6.261], [3.222, 9.884, 6.203], [6.782, 3.162, 5.613], [9.72, 6.577, 12.221], [0.51, 6.83, 10.078], [4.653, 4.762, 6.622], [9.652, 3.538, 5.897], [5.649, 5.992, 10.218], [8.567, 7.859, 10.275], [3.261, 10.345, 7.755], [5.525, 2.579, 9.653], [5.689, 5.464, 11.735], [1.946, 6.304, 9.635], [2.311, 10.042, 10.171], [10.01, 7.649, 11.022], [9.175, 4.836, 8.519], [6.327, 1.685, 5.122], [5.993, 0.391, 6.05], [7.44, 10.224, 10.115], [3.084, 10.339, 11.6], [0.166, 2.249, 5.756], [3.303, 5.57, 6.198], [9.074, 4.058, 12.499], [5.41, 5.811, 7.588], [2.508, 6.942, 6.615], [7.854, 5.175, 18.207], [5.056, 2.39, 11.228], [7.781, 8.842, 9.259], [2.224, 7.022, 8.207], [3.272, 8.268, 6.122], [9.987, 6.098, 7.853], [8.67, 9.215, 6.413], [1.891, 0.118, 5.581], [8.444, 0.242, 12.62], [4.352, 3.371, 7.459], [6.494, 1.617, 11.902], [10.084, 5.055, 5.45], [0.534, 0.724, 6.285], [9.697, 4.368, 9.95], [1.067, 7.062, 5.903], [4.319, 0.87, 11.4], [7.098, 5.887, 12.455], [8.748, 9.251, 8.035], [8.274, 3.358, 5.041], [9.363, 3.619, 7.48], [5.638, 2.512, 8.047], [5.53, 3.88, 11.921], [7.799, 0.851, 11.265], [4.691, 6.436, 12.651], [9.67, 3.333, 11.16], [4.597, 10.316, 5.482], [0.81, 0.624, 7.914], [6.348, 6.304, 8.788], [2.155, 3.204, 10.325], [3.286, 7.302, 12.262], [2.168, 0.381, 8.804], [7.698, 5.417, 8.783], [8.876, 1.988, 10.745], [2.03, 4.648, 9.583], [8.571, 5.111, 16.278], [8.549, 8.889, 18.061], [9.538, 0.891, 18.378], [2.016, 0.753, 23.526], [8.512, 8.708, 16.011], [6.934, 8.89, 14.689], [3.765, 7.152, 23.958], [3.765, 9.959, 23.899], [7.264, 9.961, 23.906], [7.266, 1.902, 23.957], [3.765, 4.71, 23.904], [5.519, 6.142, 19.173], [7.387, 3.656, 20.315], [3.177, 4.59, 18.001], [9.005, 4.756, 21.95], [8.406, 0.334, 15.888], [9.014, 7.478, 22.143], [9.014, 0.756, 23.529], [5.514, 10.004, 21.945], [3.735, 8.597, 20.333], [2.876, 3.635, 15.133], [5.408, 9.861, 19.73], [5.683, 3.208, 18.05], [2.015, 6.004, 23.531], [1.93, 8.675, 18.121], [9.742, 7.011, 16.699], [9.004, 10.005, 21.944], [5.564, 8.569, 18.229], [7.263, 4.712, 23.912], [5.514, 4.756, 21.949], [5.516, 0.755, 23.53], [3.752, 3.607, 20.358], [5.552, 4.261, 19.7], [2.0, 6.448, 19.565], [3.765, 1.9, 23.956], [0.266, 3.341, 22.43], [9.142, 4.718, 19.757], [2.001, 4.512, 19.759], [2.013, 4.752, 21.948], [6.99, 0.578, 19.369], [3.767, 8.59, 22.428], [2.016, 2.225, 22.139], [5.515, 7.477, 22.145], [2.013, 10.001, 21.943], [0.454, 7.164, 18.375], [7.223, 7.241, 18.637], [0.263, 9.96, 23.896], [0.266, 7.152, 23.956], [0.348, 1.566, 14.612], [7.279, 7.104, 16.596], [0.266, 8.589, 22.426], [0.118, 8.979, 11.598], [7.265, 3.346, 22.433], [8.851, 10.041, 19.682], [7.267, 7.154, 23.959], [3.766, 3.341, 22.43], [0.268, 3.578, 20.359], [10.126, 1.666, 16.577], [0.267, 1.901, 23.955], [9.014, 6.006, 23.534], [5.518, 2.228, 22.144], [4.559, 6.174, 16.068], [2.251, 9.754, 19.734], [5.516, 6.005, 23.534], [9.015, 2.229, 22.142], [0.264, 4.71, 23.902], [10.159, 8.838, 14.835], [1.632, 4.354, 16.633], [1.762, 6.493, 16.693], [2.015, 7.475, 22.141], [3.768, 0.44, 19.275], [7.265, 8.594, 22.43], [0.587, 6.821, 14.827], [1.196, 2.528, 17.303], [4.901, 3.9, 16.152], [6.808, 4.7, 15.381], [10.492, 10.251, 13.285], [6.097, 6.756, 14.777], [7.118, 1.706, 17.481], [0.068, 4.672, 15.38], [3.708, 6.998, 17.919], [9.252, 6.7, 19.598], [0.802, 3.032, 11.387], [1.892, 2.605, 13.539], [5.867, 1.795, 15.63], [2.188, 7.011, 13.358], [7.254, 8.639, 20.302], [0.28, 4.975, 18.306], [6.861, 0.524, 14.254], [3.648, 8.906, 12.162], [0.205, 9.102, 20.126], [8.755, 3.059, 16.71]]}, "structure_after_r2SCAN": {"cell_angstrom": [10.5, 10.5, 29.0], "elements": "O Si O O O O O O O O O O O Si Si Si O O Si Si O O O O Si Si O Si Si O Si O Si O O O O Si O Si Si O O O Si O O O O O Si O O O O O O O Si O Si O Si O O Si Si Si Si O O O Hf O O Hf Hf O O O O O O O O O O O O Hf O O O Hf O Hf O O O O O O Hf O Hf O O Hf Hf Hf O O Hf O O O Hf Hf O O O O Hf O Hf Hf O Hf O Hf O Hf O O Hf Hf O O O Hf O O O Hf Dy O Sm O Dy Dy Sm O Sm O O Dy O O O O Sm O O O", "tags": "01100111000100001100110111110001100100111000001010010110000111100011001111121122222111212221111211212221112211212222112211212122112221122211121211111111111111111111", "positions_angstrom": [[9.02, 7.674, 5.922], [8.71, 5.411, 12.818], [3.071, 6.752, 10.706], [6.569, 7.898, 8.532], [5.704, 0.952, 7.574], [2.021, 0.413, 12.66], [8.838, 5.785, 14.368], [2.398, 1.957, 9.255], [7.184, 9.766, 5.985], [5.627, 4.313, 5.356], [6.888, 3.154, 7.241], [3.412, 3.058, 11.387], [9.786, 10.264, 5.882], [10.114, 6.482, 6.261], [3.222, 9.884, 6.203], [6.782, 3.162, 5.613], [9.727, 6.462, 12.176], [0.546, 6.679, 10.075], [4.653, 4.762, 6.622], [9.652, 3.538, 5.897], [5.666, 5.944, 10.205], [8.593, 7.741, 10.207], [3.261, 10.345, 7.755], [5.552, 2.553, 9.645], [5.734, 5.375, 11.698], [2.004, 6.251, 9.618], [2.317, 10.025, 10.155], [10.025, 7.523, 10.965], [9.175, 4.836, 8.519], [6.327, 1.685, 5.122], [5.993, 0.391, 6.05], [7.462, 10.123, 10.144], [3.083, 10.294, 11.594], [0.166, 2.249, 5.756], [3.303, 5.57, 6.198], [9.158, 3.879, 12.425], [5.41, 5.811, 7.588], [2.508, 6.942, 6.615], [7.94, 4.549, 18.063], [5.082, 2.319, 11.22], [7.805, 8.787, 9.255], [2.224, 7.022, 8.207], [3.272, 8.268, 6.122], [9.987, 6.098, 7.853], [8.67, 9.215, 6.413], [1.891, 0.118, 5.581], [8.545, 0.128, 12.589], [4.352, 3.371, 7.459], [6.546, 1.524, 11.844], [10.084, 5.055, 5.45], [0.534, 0.724, 6.285], [9.692, 4.313, 9.925], [1.067, 7.062, 5.903], [4.331, 0.81, 11.41], [7.167, 5.73, 12.419], [8.748, 9.251, 8.035], [8.274, 3.358, 5.041], [9.363, 3.619, 7.48], [5.638, 2.512, 8.047], [5.591, 3.799, 11.922], [7.861, 0.765, 11.258], [4.759, 6.363, 12.612], [9.735, 3.204, 11.057], [4.597, 10.316, 5.482], [0.81, 0.624, 7.914], [6.348, 6.304, 8.788], [2.24, 3.166, 10.292], [3.367, 7.25, 12.216], [2.168, 0.381, 8.804], [7.698, 5.417, 8.783], [8.946, 1.858, 10.663], [2.11, 4.608, 9.544], [8.691, 4.574, 16.161], [8.72, 8.252, 17.998], [9.649, 0.291, 18.405], [2.098, 0.056, 23.417], [8.628, 8.154, 15.931], [7.051, 8.333, 14.629], [3.847, 6.455, 23.849], [3.847, 9.262, 23.79], [7.346, 9.264, 23.797], [7.348, 1.205, 23.848], [3.847, 4.013, 23.795], [5.651, 5.533, 19.118], [7.475, 2.981, 20.171], [3.262, 4.044, 17.896], [9.087, 4.059, 21.841], [8.504, -0.235, 15.866], [9.096, 6.78, 22.033], [9.096, 0.058, 23.42], [5.596, 9.307, 21.836], [3.816, 7.922, 20.198], [2.921, 3.115, 15.073], [5.503, 9.215, 19.652], [5.699, 2.62, 18.025], [2.097, 5.307, 23.422], [1.961, 8.124, 18.031], [9.859, 6.421, 16.602], [9.086, 9.308, 21.835], [5.707, 7.988, 18.112], [7.345, 4.015, 23.803], [5.596, 4.059, 21.84], [5.598, 0.058, 23.421], [3.813, 2.964, 20.248], [5.618, 3.661, 19.655], [2.003, 5.809, 19.486], [3.847, 1.203, 23.847], [0.348, 2.644, 22.321], [9.219, 4.065, 19.633], [2.072, 3.86, 19.645], [2.095, 4.055, 21.839], [7.106, -0.087, 19.379], [3.849, 7.893, 22.318], [2.098, 1.528, 22.03], [5.597, 6.78, 22.036], [2.094, 9.304, 21.834], [0.494, 6.607, 18.337], [7.329, 6.608, 18.542], [0.345, 9.262, 23.787], [0.348, 6.455, 23.847], [0.381, 1.118, 14.681], [7.403, 6.523, 16.514], [0.348, 7.892, 22.317], [0.142, 8.864, 11.485], [7.347, 2.648, 22.324], [8.941, 9.384, 19.634], [7.349, 6.456, 23.85], [3.848, 2.644, 22.321], [0.342, 2.926, 20.229], [10.278, 1.091, 16.627], [0.349, 1.204, 23.846], [9.096, 5.309, 23.424], [5.6, 1.53, 22.035], [4.649, 5.647, 15.95], [2.341, 9.131, 19.672], [5.598, 5.308, 23.425], [9.097, 1.532, 22.033], [0.346, 4.013, 23.792], [10.278, 8.372, 14.784], [1.707, 3.86, 16.565], [1.841, 5.95, 16.598], [2.097, 6.778, 22.032], [3.863, -0.2, 19.236], [7.347, 7.897, 22.321], [0.734, 6.384, 14.75], [1.31, 2.029, 17.324], [4.979, 3.327, 16.058], [6.976, 4.175, 15.235], [10.543, 9.907, 13.312], [6.205, 6.248, 14.718], [7.271, 1.18, 17.527], [0.334, 4.12, 15.025], [3.794, 6.46, 17.864], [9.286, 6.044, 19.523], [0.858, 2.946, 11.285], [1.589, 2.481, 13.592], [5.967, 1.239, 15.668], [2.255, 6.927, 13.291], [7.336, 7.966, 20.208], [0.318, 4.401, 18.162], [6.863, -0.004, 14.19], [3.699, 8.859, 12.133], [0.291, 8.36, 20.047], [8.974, 2.537, 16.653]]}, "notes_on_the_results": {"known_limit": "Where our DFT code holds a lanthanide's 4f shell in the core, it uses pslibrary's PAW files with an added f projector. That projector was set by agreement with VASP, so a repeat in VASP isn't wholly independent. "}, "run_times": ["melt and quench of 2 cells with the learned potential PET-MAD, 64 runs (164 atoms): 3,714 to 6,602 s each on 4 vCPUs (AMD EPYC).", "r²SCAN relaxation in our DFT code, 128 runs (164 atoms): 125 to 1,239 s each on 16 vCPUs (AMD EPYC, Intel Xeon).", "HSE06 single point in our DFT code, 4 runs (164 atoms): 522 to 854 s each on 16 vCPUs (AMD EPYC, Intel Xeon)."]}